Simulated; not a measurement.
{"formula": "Sc2RhGa3", "space_group": "P6_3/mmc", "property": "magnetic ground state among collinear orders", "method": {"name": "r²SCAN", "program": "dft", "known_error": "On metals with no moment on V to Ni or in an f shell in our tests, it told rightly whether a magnet has a net moment or is an antiferromagnet in 4 of 7, gave moments to 7 of 18 that have no magnetic order, and made weak magnets' moments several times too large. Its competing phases and elements may have used any of our builds. Put on one zero, their energies agreed within 0.13 meV per atom in nine of ten, but about one magnetic run in fifty ended in another state."}, "notes": ["The moments are spins alone, and a site's is that within a sphere whose radius is about 0.4 of its atom's shortest bond.", "The polarisation is averaged over about 0.1 eV."], "caution": "Some of these results are doubtful; see the notes after them.", "values": {"magnetic_order": "ferrimagnetic", "kind_of_order_is_decided_in_this_method": false, "net_moment_μB_per_formula_unit": 0.31, "magnetisation_T": 0.036, "site_moments_μB": {"Sc": 0.14, "Rh": -0.07}, "spin_polarisation_at_fermi_level_percent": 31, "list_of_orders": [{"order": "parallel spins", "energy_meV_per_magnetic_atom": 0}, {"order": "no moments", "energy_meV_per_magnetic_atom": 5.8}]}, "structure": {"cell": {"a": 5.26, "c": 8.326}, "sites": [["Sc", "4f", "1/3", "2/3", 0.0555], ["Rh", "2a", 0, 0, 0], ["Ga", "6h", 0.8312, 0.6624, 0.25]], "relaxed_in": "r²SCAN", "starting_structure": "a calculated one from the Open Quantum Materials Database"}, "ground_state": {"method": "r²SCAN", "program": "dft", "energy_above_hull_meV_per_atom": 36}, "notes_on_the_results": {"notes": ["By their coarse meshes of k-points, the list's energies can be several meV off.", "The magnetic order is undecided, since the lowest states are too close to rank with confidence. One of them has no moments, and the values are for another. Spins are opposed in all of the Rh–Sc pairs at 3.07 Å and in none of the Sc–Sc pairs at 3.17 Å. DFT often gives a metal weak moments that the real one lacks, so this one's may not be real.", "This is the lowest state found from seven collinear starts. The list's distances and energies, per Sc or Rh atom, are from rougher runs with fewer k-points, on the structure relaxed from parallel spins. With the two compared states relaxed and with the full k-points, the best other state whose large spins aren't parallel lies 2.9 meV per Sc or Rh atom higher."]}}